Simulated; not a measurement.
{"formula": "Fe2Ni3Ga", "space_group": "P-3m1", "property": "relaxed structure and formation energy", "method": {"name": "r²SCAN", "program": "dft", "known_error": "On magnetic metals in our tests, it missed measured formation enthalpies by 0.08 eV per atom and volumes by 2% on average. Its competing phases and elements may have used any of our builds. Put on one zero, their energies agreed within 0.13 meV per atom in nine of ten, but about one magnetic run in fifty ended in another state."}, "notes": ["A learned potential took the relaxation's first steps, and DFT finished it. No distortion of lower symmetry was looked for, except any that an order of spins or orbitals brings, so the crystal may be unstable against one.", "The hull is built from a list of measured and predicted phases of these elements, in the same method. Most of those were relaxed by a learned potential and then loosely by DFT, which in a few left the potential's cell as it was.", "In our tests the cohesive energies of 22 transition metals missed by 0.4 eV per atom on average, and a compound carries its elements' errors in proportion.", "The states at the Fermi level are averaged over about 0.1 eV.", "A label such as Fe1 counts that element's sites, in the structure's order.", "The formation energy is relative to ferromagnetic bcc Fe, ferromagnetic fcc Ni and α-Ga.", "Our list of phases has no other structure of this formula, so none was compared.", "r²SCAN puts the magnetic metals Cr, Fe and Co too low in energy beside many of their compounds, so one that has been made can seem unstable, most of all where that element is among its competing phases. In our tests, the formation energies of CoSb, Co₂P, Zr₂Co, HfCo₂, FeGe, FeSi and Cr₃Si lay about 0.1 to 0.2 eV per atom above measured ones, but those of Pt's alloys with Cr or Fe (CrPt₃, FePt, FePt₃ and Fe₃Pt) lay about as far below.", "r²SCAN can give a metal moments that are too large, or that the real one lacks, and can choose the wrong order."], "structure": {"cell": {"a": 4.029, "c": 9.907}, "sites": [["Fe", "1a", 0, 0, 0], ["Fe", "1b", 0, 0, 0.5], ["Fe", "2d", "1/3", "2/3", 0.1693], ["Ni", "2c", 0, 0, 0.2501], ["Ni", "2d", "1/3", "2/3", 0.4183], ["Ni", "2d", "1/3", "2/3", 0.9282], ["Ga", "2d", "1/3", "2/3", 0.6684]], "relaxed_in": "r²SCAN", "before_relaxation": {"source": "a calculated one from the Alexandria database", "space_group": "P-3m1", "cell": {"a": 4.056, "c": 9.934}, "sites": [["Fe", "1a", 0, 0, 0], ["Fe", "1b", 0, 0, 0.5], ["Fe", "2d", "1/3", "2/3", 0.1484], ["Ni", "2c", 0, 0, 0.2488], ["Ni", "2d", "1/3", "2/3", 0.4063], ["Ni", "2d", "1/3", "2/3", 0.901], ["Ga", "2d", "1/3", "2/3", 0.6575]]}}, "values": {"formation_energy_eV_per_atom": -0.141, "energy_above_hull_meV_per_atom": 69, "cohesive_energy_eV_per_atom": 4.5, "band_gap_eV": 0.0, "states_at_fermi_level_per_eV_per_atom": 0.82, "unenhanced_sommerfeld_coefficient_mJ_per_K2_per_mol_of_atoms": 1.93, "density_g_per_cm3": 8.52, "volume_Å3_per_atom": 11.61, "magnetic_order": "ferromagnetic", "kind_of_order_is_decided_in_this_method": true, "net_moment_μB_per_formula_unit": 7.57, "dimensions_of_bonding": 3, "is_polar": false, "nearest_neighbours_Å": {"Fe–Ni": 2.39, "Ni–Ga": 2.46}, "neighbours": {"Fe1": "8 Ni (6 at 2.43 and 2 at 2.48 Å) and 6 Fe at 2.87 Å", "Fe2": "8 Ni (6 at 2.46 and 2 at 2.48 Å) and 6 Ga at 2.86 Å", "Fe3": "8 Ni at 2.39 to 2.52 Å, 3 Ga at 2.83 Å and 3 Fe at 2.87 Å", "Ni1": "5 Fe (3 at 2.46 and 2 at 2.48 Å), 3 Ga at 2.46 Å and 6 Ni (3 at 2.86 and 3 at 2.92 Å)", "Ni2": "4 Fe (3 at 2.46 and 1 at 2.47 Å), 4 Ga at 2.48 Å and 6 Ni (3 at 2.83 and 3 at 2.86 Å)", "Ni3": "7 Fe (1 at 2.39, 3 at 2.43 and 3 at 2.52 Å), 1 Ga at 2.57 Å and 6 Ni (3 at 2.73 and 3 at 2.92 Å)", "Ga": "8 Ni (3 at 2.46, 4 at 2.48 and 1 at 2.57 Å) and 6 Fe (3 at 2.83 and 3 at 2.86 Å)"}, "lowest_mixture_of_other_formulas": [{"formula": "FeNi", "space_group": "P4/mmm", "share_of_atoms": 0.497, "formation_energy_eV_per_atom": -0.105, "structure_is_from": "the Materials Project"}, {"formula": "Ni13Ga9", "space_group": "C2/m", "share_of_atoms": 0.407, "formation_energy_eV_per_atom": -0.376, "structure_is_from": "the Materials Project"}, {"formula": "Fe8Ni", "space_group": "I4/mmm", "share_of_atoms": 0.095, "formation_energy_eV_per_atom": -0.044, "structure_is_from": "Alexandria"}], "energy_above_that_mixture_meV_per_atom": 69}, "run_times": {"relaxation_and_ground_state": ["The learned potential PET-OMat, first guess at the structure, which DFT may not use (12 atoms): 7 s on 4 vCPUs (AMD EPYC).", "r²SCAN single point, 9 runs (12 atoms): from 22 s (72 k-points, spin-polarised) to 59 s (400 k-points, spin-polarised, light settings) on 4 vCPUs (Intel Xeon), summing to 5.5 min.", "r²SCAN single point, 10 runs (spin-polarised): from 13 s (12 atoms, 576 k-points, light settings) to 2.5 min (48 atoms, 144 k-points, light settings) on 16 vCPUs (Intel Xeon), summing to 7.8 min.", "r²SCAN relaxation, 5 runs (spin-polarised): from 17 s (12 atoms, 243 k-points, 6 steps) to 83 s (24 atoms, 144 k-points, 9 steps) on 16 vCPUs (Intel Xeon), summing to 3.9 min.", "r²SCAN single point with band energies (12 atoms, 576 k-points, bands at 206 k-points, spin-polarised): 54 s on 16 vCPUs (Intel Xeon).", "Together these used 3.7 vCPU-hours."]}}